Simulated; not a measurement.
{"formula": "Ca3SiO", "space_group": "Pnma", "property": "dielectric response", "method": {"name": "r²SCAN perturbation theory, at 0 K", "program": "dft", "known_error": "In our tests against measurements, in r²SCAN, electronic permittivities were typically 5% off (81 crystals)."}, "caution": "Some of these results are doubtful; see the notes after them.", "values": {"static_permittivity": null, "electronic_permittivity": null, "ionic_permittivity": null, "refractive_index": null, "principal_refractive_indices": null, "birefringence": null, "reflectance_below_the_gap": null, "electronic_polarisability_Å3_per_formula_unit": null, "static_permittivity_tensor": null, "electronic_permittivity_tensor": null, "born_charges_e": null, "infrared_active_frequencies_cm-1": null, "permittivity_that_each_adds": null, "other_optical_frequencies_cm-1": null, "highest_polar_longitudinal_frequency_cm-1": null}, "structure": {"cell": {"a": 6.638, "b": 9.397, "c": 6.656}, "sites": [["Ca", "4c", -0.0017, 0.25, 0.0343], ["Ca", "8d", 0.2362, 0.5176, 0.2638], ["Si", "4c", 0.0056, 0.25, 0.5007], ["O", "4a", 0, 0, 0]], "relaxed_in": "r²SCAN", "starting_structure": "a measured one from the Crystallography Open Database"}, "ground_state": {"method": "r²SCAN", "program": "dft", "energy_above_hull_meV_per_atom": 0, "magnetic_order": "none"}, "notes_on_the_results": {"notes": ["The numbers that follow are only as calculated, and are too unsure to count as results. The response to a field didn't converge with the k-points. The DFT code puts the error of ε∞ at 1.8.", "Electronic permittivity ε∞, with the ions held: 14.04 along a, 13.35 along b and 14.06 along c, with a mean of 13.82. Well below the gap and above the vibrations, the mean gives a refractive index of 3.717, and the birefringence is 0.096.", "Born charges in e, as means over directions: Ca1 +2.36 (principal values +1.78, +2.62 and +2.66), Ca2 +2.35 (principal values +1.77, +2.61 and +2.67), Si −3.90, O −3.16.", "Static permittivity, with the ions free and the cell held: 33.6 along a, 30.7 along b and 30.7 along c, with a mean of 31.7. Of the 17.9 that the ions add to the mean permittivity, 4.80 comes from the vibration at 174 cm⁻¹ (kinetic energy 78% Si and 21% Ca), 3.38 from that at 178 cm⁻¹ (72% Si and 27% Ca) and 2.92 from that at 166 cm⁻¹ (53% Ca and 46% Si). The lowest vibration that adds 0.1 or more is at 142 cm⁻¹ (95% Ca), and adds 0.40. The polar vibrations' mean frequency, weighted by what each adds and taken over inverse squares, is 180 cm⁻¹.", "Optical vibrations at Γ, without the longitudinal shift, run from 24 to 433 cm⁻¹, and number 57. The lowest optical vibration's kinetic energy is 100% Ca, and the highest one's 90% O. With the field that a long polar wave brings, the highest frequency in any direction is 433 cm⁻¹.", "The remaining notes are on the crystal's structure and ground state.", "In r²SCAN, a gap as narrow as this crystal's is often half the real one, or less."]}, "run_times": {"this_property": ["r²SCAN DFPT Γ-point phonons, permittivity and Born charges with their ground state (20 atoms, 96 k-points, 1,440-point k-mesh for the field's response in a reduced basis): 27 min on 16 vCPUs (Intel Xeon).", "r²SCAN DFPT permittivity and Born charges with their ground state (20 atoms, 392 k-points, 3,072-point k-mesh for the field's response in a reduced basis): 14 min on 32 vCPUs (AMD EPYC).", "Together these used 15 vCPU-hours."]}}